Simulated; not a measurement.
{"material": "CaCuBi", "space_group": "P6_3/mmc (194)", "method": "Plane-wave PAW DFT in our DFT code, on a perfect, fully ordered crystal, which may really be disordered, or stable only at another pressure or temperature. The main method, r²SCAN, relaxed it at 0 K within its space group, and searched its primitive cell for a lower electronic or magnetic state. Its Fermi surface is in r²SCAN, PBEsol, LAK (the meta-GGA of Lebeda, Aschebrock and Kümmel), HSE06 and r²SCAN with spin–orbit coupling, all from that structure and any moments, with no further search. Spin–orbit coupling is left out unless it's named. The interpolated bands were cut into sheets at a row of energies, for a thermal mean at 295 K, and Chambers's formula was summed over the electrons' semiclassical orbits on them, without magnetic breakdown. Except in any section on phonons, the scattering isn't calculated. Every state is assumed to have either the same mean free path λ or the same relaxation time, whose size then cancels from the weak-field Hall coefficient.", "definitions": "The Hall tensor R is that of E = (R B) × J, and is negative for electrons. Its mean is a third of its trace. The Hall density is 1/|eR|, from that mean, and counts the carriers only for a single round pocket. ρλ is the resistivity times an equal path, and its mean is that of the mean conductivity. The Hall mobility is the size of the mean R over the mean resistivity, so in an anisotropic metal it mixes directions. It's left out where the anisotropy is extreme, or puts it above the mobility for every choice of axes. The ballistic conductance is per area of the named plane. x lies along a, y in the plane of a and b, and z at right angles to both.", "tests": "Our tests, as shares of a Hall tensor's largest component (or of 0.5e-10 m³/C, if that is more), for assumed scattering: in the main method, finer meshes and sheets moved about 4,000 metals' tensors at 0 K by a median 0.3%, about one in 100 by over 10%, and the worst by 56%. Our own sum over the triangles stands in for the orbits where the usual sheets failed, where ρλ differs over tenfold between directions, or where the tensors at 0 and 295 K lie very far apart. In PBEsol, VASP with BoltzTraP2 repeated 131 cells of up to 8 atoms within a median 2.5% for equal paths and 5% for equal times, though a tenth were over about 20% off, and the worst 73%. The finer settings moved the mean transverse magnetoresistance at 100 T nm by a median 0.3% of itself and up to 20%, where it's over 0.001%. HSE06's k-mesh is twice as coarse as the others', and neither it nor the phonons' meshes were tested.", "lab_check": "Our Hall coefficients missed their lab check, which was fixed beforehand for equal paths. In 15 nonmagnetic compounds at room temperature, two of them silicides and none an aluminide, the main method's differed from the measured ones by a median 59%, with one sign wrong, and 5 of 14 elements' signs were wrong too. For equal times the compounds' differed by 57%, with no sign wrong. With the phonons' own scattering they differed by 39%, with no sign wrong, in the 14 that gave a value. Most of the measurements are of films or were read off figures, and three doubtful ones were left out. Other studies of three of our worst misses, which we looked for only afterwards, differ from those used by up to tenfold and lie nearer to ours, so these figures may overstate our errors up to twofold.", "series": ["Crystals in P6_3/mmc with 2 Ca, 2 Cu and 2 X in the primitive cell: Hall coefficients"], "doubts": ["Dispersion may matter to its structure, and was left out, so any weakly bound layers or chains may lie too far apart.", "Some of these results are doubtful; see the notes after them."], "with_the_phonons'_scattering": "Its phonons weren't calculated, so its stability is unchecked too.", "Hall_coefficient_at_295_K_for_assumed_scattering_1e-10_m3_C": {"r²SCAN": {"equal_mean_free_paths": {"field along a": -224.0, "field along c": 345.0, "mean": -34.4}, "equal_relaxation_times": {"field along a": 814.0, "field along c": 2700.0, "mean": 1440.0}}, "PBEsol": {"equal_mean_free_paths": {"field along a": -107.0, "field along c": -1.95, "mean": -71.8}, "equal_relaxation_times": {"field along a": 166.0, "field along c": 261.0, "mean": 198.0}}, "LAK": {"equal_mean_free_paths": {"field along a": -196.0, "field along c": 414.0, "mean": 7.27}, "equal_relaxation_times": {"field along a": 950.0, "field along c": 2980.0, "mean": 1630.0}}, "r²SCAN with spin–orbit coupling": {"equal_mean_free_paths": {"field along a": -257.0, "field along c": -23.9, "mean": -179.0}, "equal_relaxation_times": {"field along a": 199.0, "field along c": 259.0, "mean": 219.0}}}, "no_result": {"HSE06": "It has a gap, or at least no Fermi surface that could be resolved at 0 K."}, "its_mean_for_equal_paths": {"sign": "The methods disagree on its sign.", "range_across_methods_1e-10_m3_C": 186.0, "as_percent_of_their_mean_size": 250.0, "equal_times_give_the_opposite_sign_in": ["r²SCAN", "PBEsol", "r²SCAN with spin–orbit coupling"]}, "by_band_in_r²SCAN_for_equal_paths": {"about": "The bands near the Fermi level, upwards in energy, but for those with next to no part. Two that a screw axis sticks together on a face of the zone count as one.", "bands": [{"percent_of_the_conductivity": 48.2, "part_of_the_mean_Hall_coefficient_1e-10_m3_C": 715.0}, {"percent_of_the_conductivity": 51.8, "part_of_the_mean_Hall_coefficient_1e-10_m3_C": -749.0}]}, "magnetoresistance": {"about": "The rise of the resistivity in a field, in % and to no finer than 0.001, for equal paths. It depends only on the field times the path. A mean is over fields and currents along x, y and z. These values have no lab check.", "transverse_mean": {"r²SCAN": {"100 T nm": 6.9, "1000 T nm": 300.0}, "PBEsol": {"100 T nm": 3.7, "1000 T nm": 160.0}, "LAK": {"100 T nm": 7.1, "1000 T nm": 310.0}, "r²SCAN with spin–orbit coupling": {"100 T nm": 3.4, "1000 T nm": 170.0}}, "longitudinal_mean": {"r²SCAN": {"100 T nm": 0.88, "1000 T nm": 9.9}, "PBEsol": {"100 T nm": 0.67, "1000 T nm": 10.0}, "LAK": {"100 T nm": 0.88, "1000 T nm": 9.8}, "r²SCAN with spin–orbit coupling": {"100 T nm": 0.72, "1000 T nm": 10.0}}, "in_r²SCAN_at_100_T_nm": {"field along x": {"current along x": 0.82, "current along y": 4.5, "current along z": 4.5}, "field along y": {"current along x": 4.5, "current along y": 0.97, "current along z": 4.6}, "field along z": {"current along x": 12.0, "current along y": 12.0, "current along z": 0.84}}}, "Fermi_surface": {"r²SCAN": {"rho_lambda_1e-16_ohm_m2": {"along a": 451.0, "along c": 1650.0, "mean": 595.0}, "mean_speed_1e5_m_s": 4.17, "ballistic_conductance_1e15_S_m2": {"(0001)": 0.00648, "(10-10)": 0.0148, "(11-20)": 0.015, "(10-11)": 0.0137}}, "PBEsol": {"rho_lambda_1e-16_ohm_m2": {"along a": 139.0, "along c": 485.0, "mean": 183.0}, "mean_speed_1e5_m_s": 4.67, "ballistic_conductance_1e15_S_m2": {"(0001)": 0.022, "(10-10)": 0.0477, "(11-20)": 0.0489, "(10-11)": 0.0443}}, "LAK": {"rho_lambda_1e-16_ohm_m2": {"along a": 488.0, "along c": 1750.0, "mean": 643.0}, "mean_speed_1e5_m_s": 4.17, "ballistic_conductance_1e15_S_m2": {"(0001)": 0.00607, "(10-10)": 0.0137, "(11-20)": 0.0139, "(10-11)": 0.0127}}, "r²SCAN with spin–orbit coupling": {"rho_lambda_1e-16_ohm_m2": {"along a": 180.0, "along c": 816.0, "mean": 243.0}, "mean_speed_1e5_m_s": 4.58, "ballistic_conductance_1e15_S_m2": {"(0001)": 0.015, "(10-10)": 0.0368, "(11-20)": 0.0374, "(10-11)": 0.0338}}}, "at_0_K": {"Hall_coefficient_1e-10_m3_C": {"r²SCAN": {"equal_mean_free_paths": {"field along a": -889.0, "field along c": 11.7, "mean": -589.0}, "equal_relaxation_times": {"field along a": 1200.0, "field along c": 4540.0, "mean": 2310.0}}, "PBEsol": {"equal_mean_free_paths": {"field along a": -128.0, "field along c": -15.8, "mean": -90.3}, "equal_relaxation_times": {"field along a": 174.0, "field along c": 276.0, "mean": 208.0}}, "LAK": {"equal_mean_free_paths": {"field along a": -1010.0, "field along c": 10.7, "mean": -669.0}, "equal_relaxation_times": {"field along a": 1460.0, "field along c": 5310.0, "mean": 2740.0}}, "HSE06": "It has a gap, or at least no Fermi surface that could be resolved at 0 K.", "r²SCAN with spin–orbit coupling": {"equal_mean_free_paths": {"field along a": -313.0, "field along c": -52.5, "mean": -226.0}, "equal_relaxation_times": {"field along a": 199.0, "field along c": 276.0, "mean": 225.0}}}, "largest_change_of_a_component_with_finer_meshes_and_sheets_in_r²SCAN": {"equal_mean_free_paths": {"1e-10_m3_C": 1.5, "percent_of_the_largest_component": 0.2}, "equal_relaxation_times": {"1e-10_m3_C": 9.4, "percent_of_the_largest_component": 0.2}}}, "second_code": {"method": "VASP 6.6.1's PBEsol bands on the same structure, interpolated by BoltzTraP2 and summed at 295 K by our own code. That interpolation converges slowly where bands cross, so its values on a coarser mesh are given too.", "Hall_coefficient_1e-10_m3_C_from_2400_distinct_k_points": {"equal_mean_free_paths": {"field along a": -104.0, "field along c": -3.03, "mean": -70.7}, "equal_relaxation_times": {"field along a": 195.0, "field along c": 302.0, "mean": 231.0}}, "Hall_coefficient_1e-10_m3_C_from_1026_distinct_k_points": {"equal_mean_free_paths": {"field along a": -100.0, "field along c": -4.18, "mean": -68.3}, "equal_relaxation_times": {"field along a": 222.0, "field along c": 307.0, "mean": 250.0}}, "largest_difference_from_dft's_PBEsol_as_percent_of_its_largest_component": {"equal_mean_free_paths": 2.2, "equal_relaxation_times": 15.0}}, "copper_calculated_likewise": {"Hall_coefficient_at_295_K_1e-10_m3_C": {"with_the_phonons'_scattering": {"r²SCAN": -0.399, "PBEsol": -0.389, "RPBE": -0.477}, "equal_mean_free_paths": {"r²SCAN": -0.357, "PBEsol": -0.358, "LAK": -0.35, "HSE06": -0.375}, "equal_relaxation_times": {"r²SCAN": -0.452, "PBEsol": -0.453, "LAK": -0.444, "HSE06": -0.472}}, "transverse_magnetoresistance_at_100_T_nm_percent": {"r²SCAN": 0.027, "PBEsol": 0.027, "LAK": 0.027, "HSE06": 0.028}}, "structure_in_r²SCAN": {"conventional_cell": {"lengths_A": [4.5535, 4.5535, 8.3054], "angles_deg": [90.0, 90.0, 120.0]}, "primitive_vectors_A": [[4.5535, 0.0, 0.0], [-2.2767, 3.9434, 0.0], [0.0, 0.0, 8.3054]], "fractional_sites": [["Ca", 0.0, 0.0, 0.0], ["Ca", 0.0, 0.0, 0.5], ["Cu", 0.3333, 0.6667, 0.25], ["Cu", 0.6667, 0.3333, 0.75], ["Bi", 0.3333, 0.6667, 0.75], ["Bi", 0.6667, 0.3333, 0.25]]}, "notes_on_the_results": {"doubts": ["In r²SCAN, PBEsol, LAK and r²SCAN with spin–orbit coupling its Fermi surface is small, so a slight shift of its bands or slight doping could change these values greatly.", "It has a gap, or nearly one, in HSE06, so it may be no metal. A hybrid's coarse mesh can open a false gap.", "The mean Hall coefficient's sign depends on the scattering: r²SCAN's for equal paths is the opposite of that for equal times, and so may be wrong.", "In r²SCAN its bands' parts of the mean Hall coefficient for equal paths nearly cancel, so unequal scattering could change even its sign.", "In r²SCAN its ρλ differs 3.7-fold between directions, so a polycrystal's Hall coefficient can lie far from this mean."]}, "run_times": ["r²SCAN relaxation of the crystal, with a search for lower electronic states, in our DFT code (6 atoms): 91 s on 32 vCPUs (AMD EPYC 9755).", "r²SCAN Fermi sheets at 295 K, with their orbits in a magnetic field, in our DFT code (6 atoms): 49 s on 16 vCPUs (AMD EPYC).", "r²SCAN Fermi sheets at 0 K, with their orbits in a magnetic field, in our DFT code, 2 runs (6 atoms): 8 to 35 s each on 16 vCPUs (AMD EPYC, Intel Xeon).", "PBEsol Fermi sheets at 295 K, with their orbits in a magnetic field, in our DFT code (6 atoms): 183 s on 16 vCPUs (Intel Xeon).", "PBEsol Fermi sheets at 0 K, with their orbits in a magnetic field, in our DFT code (6 atoms): 25 s on 16 vCPUs (Intel Xeon).", "LAK Fermi sheets at 295 K, with their orbits in a magnetic field, in our DFT code (6 atoms): 106 s on 16 vCPUs (Intel Xeon).", "LAK Fermi sheets at 0 K, with their orbits in a magnetic field, in our DFT code (6 atoms): 13 s on 16 vCPUs (AMD EPYC).", "HSE06 Fermi sheets at 295 K, with their orbits in a magnetic field, in our DFT code (6 atoms): 45 s on 16 vCPUs (AMD EPYC).", "HSE06 Fermi sheets at 0 K, with their orbits in a magnetic field, in our DFT code (6 atoms): 75 s on 16 vCPUs (Intel Xeon).", "r²SCAN with spin–orbit coupling Fermi sheets at 295 K, with their orbits in a magnetic field, in our DFT code (6 atoms): 153 s on 16 vCPUs (AMD EPYC 9755).", "r²SCAN with spin–orbit coupling Fermi sheets at 0 K, with their orbits in a magnetic field, in our DFT code (6 atoms): 26 s on 16 vCPUs (AMD EPYC)."]}